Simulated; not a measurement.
{"material": "amorphous SiO₂/largely crystalline HfO₂ with an oxide layer of 75% Ho and 25% Ba", "family": "dipole layers between amorphous silica and largely crystalline hafnia", "design": {"dopant": "Ba", "codopant": "Ho", "share": 75}, "added_cations_1e14_per_cm2": {"Ba": 1.81, "Ho": 5.44}, "method": "Learned potentials made this structure. NEP89 quenched the two films, and PET-MAD relaxed them, and then, with every mass set to 25 u, melted the middle of the stack at 5000 K, held it at 3200 K for 4.5 ps, cooled it to 1400 K in 9 ps and then to 100 K, and relaxed it. r²SCAN in our DFT code at 500 eV (PAW, Γ point, dipole correction) then relaxed it for up to 12 steps, towards 0.12 eV/Å. Atoms tagged 0 stayed where the potentials put them, and those tagged 2 moved as one body. The undoped stacks' and crystalline oxides' values were calculated beforehand in our DFT code, with the same PAW files. A threshold shift is the vacuum step of a blank, which is the same stack with a layer of HfO₂, less this stack's. The learned potential is poor for open 4f shells, so it melted Y in place of Ho, and only the DFT relaxation tells the two apart. There Ho is trivalent, with its 4f electrons held in the core, so their levels are left out of the gap.", "check_against_measurements": "This method missed its check: for six elements, differences between mean shifts were 0.32 V off, where 0.25 was allowed and predicting no change gives 0.44. That supports a large change's direction, and not its size. The other quantities are unchecked. No measured shift was compared for Ba. No measured shift was compared for Ho.", "limits": "There is no silicon channel, gate metal or fixed charge, and the layer was put at the interface by hand. The potentials have no explicit long-range electrostatics. PET-MAD's energies favour large dipoles more than r²SCAN's do, so it probably exaggerates differences between layers. The slab's free faces can set its gap. The melt's height is fixed by an assumed volume for each oxide, which the added thickness mostly repeats.", "note": "This is one small glass. Its step scatters from glass to glass by 0.6 to 1.2 V, depending on the layer, so only the mean of many is a prediction. A state's shares are as our DFT code divides it among the atoms, and another division would give other shares.", "caution": "Some of these results are doubtful; see the notes after them.", "zero_of_the_shifts": "The blank only adds HfO₂ to HfO₂, which should shift nothing, yet its vacuum step lies 0.26 ± 0.05 V from that of the stack with no layer, for an unknown cause. So the zero of these shifts is unsure by about that much, and those from the blank were mostly more negative than the measured ones.", "threshold_shift_of_all_cells_V": {"mean": -0.553, "standard_error": 0.078, "cells": 128, "mean_from_the_stack_with_no_layer": -0.289}, "r2SCAN": {"vacuum_step_hafnia_less_silica_eV": -0.999, "slab_gap_eV": 4.176, "highest_filled_state_shares": {"O": 0.96, "Si": 0.0, "Hf": 0.03, "Ho": 0.01, "Ba": 0.0}, "lowest_empty_state_shares": {"O": 0.53, "Si": 0.02, "Hf": 0.07, "Ho": 0.24, "Ba": 0.14}, "threshold_shift_V": -0.494, "largest_force_left_eV_per_angstrom": 0.104, "dopants": {"Ba": {"effective_coordination_number": 5.86, "oxygen_bond_angstrom": 2.694, "share_of_its_oxygens_on_Si": 0.23, "share_of_its_oxygens_on_Hf": 0.85}, "Ho": {"effective_coordination_number": 5.17, "oxygen_bond_angstrom": 2.255, "share_of_its_oxygens_on_Si": 0.41, "share_of_its_oxygens_on_Hf": 0.55}}, "Si_O_Si_bridges": 42, "oxygens_on_one_Si": 12, "O_O_bonds": 0}, "HSE06_on_that_structure": {"vacuum_step_hafnia_less_silica_eV": -1.135, "slab_gap_eV": 5.197}, "structure_from_the_learned_potentials": {"cell_angstrom": [10.5, 10.5, 29.0], "elements": "O Si Si O O Si Si O O Si O O Si O O O O O Si O O O O O O O O O Si O O Si O O O Si Si O O O Si O O O Si O O Si O O Si Si Si O Si O O O O Si O O Si Si Si O Si Si O O O O Hf Hf O Hf Hf O O O Hf Hf O O O O O O O O O O Hf O O O Hf Hf Hf O O O O O O Hf O Hf O O O O O O O O O Hf Hf Hf O O O Hf O O O Hf O O Hf Hf Hf O O Hf O O Hf O O Hf O Hf Ho Ho O Ho O Ho O O O Ho Ba O O Ho O O O Ba O", "tags": "1000101111101001001100001010101011101111000010000101110001101010001001101211121122121222121222211212211122211212112222212111111212112122221111221111111111111111111", "positions_angstrom": [[10.12, 0.07, 9.924], [2.773, 7.508, 6.066], [5.548, 6.995, 6.87], [3.584, 1.217, 7.811], [2.892, 0.362, 10.44], [3.217, 6.475, 8.576], [10.428, 4.932, 10.568], [2.091, 4.375, 15.907], [4.996, 9.962, 9.347], [6.329, 9.478, 10.086], [8.441, 2.481, 9.096], [2.497, 7.604, 7.665], [1.134, 2.85, 12.352], [8.548, 8.969, 5.908], [0.393, 4.509, 6.644], [0.645, 1.271, 11.959], [6.854, 7.806, 7.382], [10.115, 5.268, 9.008], [3.963, 0.795, 9.349], [0.309, 6.598, 15.1], [9.142, 8.653, 8.478], [6.147, 5.694, 6.108], [2.276, 0.732, 5.678], [8.913, 0.657, 7.445], [0.974, 3.75, 10.99], [10.33, 0.14, 5.301], [3.627, 5.945, 12.797], [8.212, 4.478, 7.352], [9.74, 0.663, 11.359], [4.796, 1.503, 5.528], [8.991, 4.408, 11.086], [2.027, 4.667, 6.598], [2.867, 6.821, 10.132], [9.241, 10.22, 12.572], [4.729, 2.167, 9.819], [0.05, 9.358, 8.899], [5.338, 3.633, 9.577], [1.045, 5.99, 17.612], [8.34, 7.647, 12.476], [5.562, 6.584, 15.5], [6.69, 4.342, 6.809], [7.545, 0.778, 5.185], [4.416, 7.71, 5.914], [2.776, 3.269, 6.188], [7.002, 7.692, 11.644], [5.593, 3.934, 7.951], [2.401, 5.958, 5.63], [9.656, 5.201, 7.46], [9.346, 6.672, 6.849], [6.269, 9.294, 11.776], [8.824, 0.057, 5.913], [4.854, 5.297, 11.946], [1.545, 7.425, 10.862], [0.855, 8.288, 9.716], [1.202, 10.078, 6.006], [2.55, 5.073, 8.086], [4.798, 6.534, 8.23], [0.464, 6.269, 11.304], [4.529, 4.798, 10.398], [6.364, 1.635, 5.942], [6.683, 3.617, 10.479], [6.475, 1.238, 7.524], [8.182, 3.123, 10.569], [3.366, 1.736, 6.295], [7.773, 1.135, 8.507], [0.888, 9.844, 7.596], [1.459, 5.875, 16.003], [8.456, 7.984, 7.174], [6.737, 3.186, 5.697], [1.661, 8.338, 12.18], [7.418, 0.129, 9.722], [1.851, 8.677, 5.412], [7.713, 9.557, 16.483], [4.577, 2.298, 23.39], [8.351, 0.891, 17.268], [8.604, 8.12, 19.861], [3.837, 8.971, 18.942], [2.826, 1.15, 23.814], [3.911, 9.01, 14.058], [10.462, 7.801, 19.422], [2.824, 10.215, 22.286], [6.329, 10.214, 22.284], [2.682, 2.538, 12.706], [4.576, 3.551, 21.808], [2.687, 4.875, 20.135], [6.328, 8.841, 23.754], [9.827, 8.84, 23.766], [8.087, 8.803, 21.803], [7.85, 7.594, 16.544], [2.824, 6.402, 23.815], [3.42, 2.444, 18.491], [4.576, 0.826, 21.999], [9.824, 4.96, 22.29], [8.076, 6.079, 21.995], [6.327, 1.149, 23.813], [3.155, 10.496, 20.088], [8.036, 4.371, 19.437], [4.576, 7.548, 23.386], [1.092, 6.174, 19.586], [1.068, 8.802, 21.803], [8.079, 3.553, 21.806], [6.471, 2.35, 18.808], [9.621, 10.359, 20.172], [6.183, 4.918, 20.198], [1.075, 0.83, 21.997], [2.823, 4.962, 22.293], [4.575, 6.076, 22.0], [3.639, 3.48, 16.827], [9.067, 2.627, 19.255], [6.328, 3.59, 23.761], [4.607, 5.015, 17.809], [8.078, 0.829, 21.994], [3.247, 1.857, 15.54], [4.946, 0.046, 18.002], [1.075, 3.551, 21.81], [2.822, 8.842, 23.754], [6.326, 6.401, 23.813], [8.078, 2.296, 23.388], [6.326, 4.963, 22.29], [4.061, 7.094, 14.384], [4.577, 8.801, 21.803], [4.919, 0.98, 13.302], [5.298, 7.46, 18.606], [4.307, 2.702, 13.854], [6.35, 0.112, 20.25], [5.292, 3.293, 15.658], [2.8, 9.246, 17.342], [8.078, 7.548, 23.386], [9.927, 5.045, 20.138], [9.822, 3.588, 23.764], [6.535, 6.362, 17.231], [4.43, 5.822, 19.588], [1.073, 7.549, 23.387], [6.173, 10.102, 15.421], [9.823, 6.397, 23.815], [9.826, 10.21, 22.288], [9.826, 1.145, 23.815], [1.074, 6.077, 21.999], [4.846, 1.343, 19.504], [7.892, 9.315, 18.531], [7.871, 6.491, 19.08], [8.068, 0.857, 19.306], [2.826, 3.591, 23.766], [1.075, 2.296, 23.392], [10.211, 8.211, 13.552], [2.696, 10.335, 12.576], [7.595, 4.576, 17.429], [6.978, 0.237, 13.467], [8.592, 1.852, 11.515], [7.229, 2.639, 16.47], [7.987, 1.758, 14.604], [1.183, 10.101, 14.255], [6.933, 7.953, 10.003], [3.991, 10.35, 15.867], [1.051, 2.094, 19.673], [5.958, 6.522, 12.012], [0.243, 3.123, 13.637], [10.121, 1.126, 14.314], [2.862, 7.317, 19.623], [9.147, 9.573, 15.131], [5.337, 4.028, 12.816], [0.452, 8.648, 16.98], [2.71, 6.893, 15.754]]}, "structure_after_r2SCAN": {"cell_angstrom": [10.5, 10.5, 29.0], "elements": "O Si Si O O Si Si O O Si O O Si O O O O O Si O O O O O O O O O Si O O Si O O O Si Si O O O Si O O O Si O O Si O O Si Si Si O Si O O O O Si O O Si Si Si O Si Si O O O O Hf Hf O Hf Hf O O O Hf Hf O O O O O O O O O O Hf O O O Hf Hf Hf O O O O O O Hf O Hf O O O O O O O O O Hf Hf Hf O O O Hf O O O Hf O O Hf Hf Hf O O Hf O O Hf O O Hf O Hf Ho Ho O Ho O Ho O O O Ho Ba O O Ho O O O Ba O", "tags": "1000101111101001001100001010101011101111000010000101110001101010001001101211121122121222121222211212211122211212112222212111111212112122221111221111111111111111111", "positions_angstrom": [[10.12, 0.104, 9.868], [2.773, 7.508, 6.066], [5.548, 6.995, 6.87], [3.584, 1.217, 7.811], [2.879, 0.348, 10.402], [3.217, 6.475, 8.576], [10.434, 4.94, 10.56], [2.119, 4.479, 15.752], [4.996, 9.954, 9.302], [6.32, 9.474, 10.054], [8.436, 2.487, 9.087], [2.497, 7.604, 7.665], [1.168, 2.859, 12.278], [8.548, 8.969, 5.908], [0.393, 4.509, 6.644], [0.614, 1.3, 11.904], [6.854, 7.806, 7.382], [10.115, 5.268, 9.008], [3.967, 0.786, 9.337], [0.295, 6.668, 14.941], [9.142, 8.653, 8.478], [6.147, 5.694, 6.108], [2.276, 0.732, 5.678], [8.913, 0.657, 7.445], [0.993, 3.758, 10.92], [10.33, 0.14, 5.301], [3.536, 5.938, 12.715], [8.212, 4.478, 7.352], [9.721, 0.683, 11.299], [4.796, 1.503, 5.528], [9.007, 4.404, 11.091], [2.027, 4.667, 6.598], [2.865, 6.835, 10.126], [9.224, 10.22, 12.481], [4.766, 2.141, 9.822], [0.05, 9.358, 8.899], [5.332, 3.625, 9.563], [1.055, 6.103, 17.442], [8.301, 7.629, 12.432], [5.541, 6.683, 15.312], [6.69, 4.342, 6.809], [7.545, 0.778, 5.185], [4.416, 7.71, 5.914], [2.776, 3.269, 6.188], [6.962, 7.705, 11.612], [5.593, 3.934, 7.951], [2.401, 5.958, 5.63], [9.656, 5.201, 7.46], [9.346, 6.672, 6.849], [6.251, 9.303, 11.736], [8.824, 0.057, 5.913], [4.791, 5.326, 11.882], [1.545, 7.429, 10.867], [0.84, 8.29, 9.727], [1.202, 10.078, 6.006], [2.55, 5.073, 8.086], [4.798, 6.534, 8.23], [0.464, 6.274, 11.304], [4.488, 4.791, 10.342], [6.364, 1.635, 5.942], [6.685, 3.665, 10.452], [6.475, 1.238, 7.524], [8.173, 3.145, 10.552], [3.366, 1.736, 6.295], [7.773, 1.135, 8.507], [0.888, 9.844, 7.596], [1.456, 5.964, 15.841], [8.456, 7.984, 7.174], [6.737, 3.186, 5.697], [1.658, 8.36, 12.17], [7.416, 0.128, 9.718], [1.851, 8.677, 5.412], [7.752, 9.647, 16.329], [4.648, 2.487, 23.163], [8.455, 0.996, 17.054], [8.663, 8.22, 19.666], [3.939, 9.11, 18.746], [2.897, 1.339, 23.587], [3.895, 9.108, 13.941], [10.52, 7.97, 19.213], [2.895, 10.405, 22.06], [6.4, 10.403, 22.058], [2.71, 2.504, 12.573], [4.648, 3.74, 21.581], [2.749, 5.04, 19.919], [6.4, 9.03, 23.528], [9.898, 9.03, 23.539], [8.159, 8.992, 21.577], [7.867, 7.693, 16.322], [2.896, 6.592, 23.588], [3.48, 2.584, 18.326], [4.648, 1.016, 21.772], [9.895, 5.15, 22.064], [8.147, 6.268, 21.768], [6.399, 1.338, 23.586], [3.242, 10.649, 19.87], [8.115, 4.539, 19.222], [4.647, 7.738, 23.16], [1.159, 6.349, 19.399], [1.14, 8.992, 21.577], [8.15, 3.742, 21.58], [6.529, 2.465, 18.558], [9.726, 10.584, 19.951], [6.253, 5.088, 19.967], [1.147, 1.019, 21.771], [2.894, 5.151, 22.066], [4.646, 6.265, 21.774], [3.682, 3.599, 16.668], [9.119, 2.8, 18.971], [6.399, 3.78, 23.534], [4.662, 5.141, 17.604], [8.15, 1.019, 21.768], [3.248, 1.946, 15.407], [5.04, 0.18, 17.793], [1.147, 3.741, 21.584], [2.894, 9.031, 23.528], [6.398, 6.59, 23.587], [8.15, 2.486, 23.162], [6.398, 5.152, 22.063], [4.033, 7.187, 14.228], [4.649, 8.99, 21.577], [4.951, 1.019, 13.216], [5.381, 7.588, 18.405], [4.316, 2.728, 13.746], [6.428, 0.269, 20.032], [5.335, 3.32, 15.527], [2.913, 9.364, 17.142], [8.149, 7.738, 23.159], [9.994, 5.216, 19.929], [9.893, 3.778, 23.538], [6.572, 6.456, 17.018], [4.488, 5.966, 19.373], [1.144, 7.739, 23.161], [6.221, 10.146, 15.244], [9.894, 6.586, 23.589], [9.898, 10.4, 22.062], [9.898, 1.335, 23.589], [1.145, 6.266, 21.773], [4.919, 1.48, 19.301], [7.959, 9.439, 18.368], [7.95, 6.622, 18.836], [8.154, 1.001, 19.092], [2.898, 3.781, 23.539], [1.147, 2.485, 23.166], [10.161, 8.248, 13.461], [2.657, 10.37, 12.543], [7.634, 4.695, 17.205], [7.004, 0.318, 13.342], [8.56, 1.857, 11.486], [7.274, 2.749, 16.33], [8.0, 1.834, 14.45], [1.156, 10.167, 14.178], [6.919, 7.95, 9.969], [4.091, 10.474, 15.707], [1.1, 2.27, 19.455], [5.857, 6.584, 11.961], [0.312, 3.159, 13.572], [10.105, 1.186, 14.221], [2.929, 7.478, 19.405], [9.173, 9.646, 14.984], [5.332, 4.082, 12.737], [0.574, 8.789, 16.773], [2.69, 7.006, 15.601]]}, "notes_on_the_results": {"known_limit": "Where our DFT code holds a lanthanide's 4f shell in the core, it uses pslibrary's PAW files with an added f projector. That projector was set by agreement with VASP, so a repeat in VASP isn't wholly independent. "}, "run_times": ["melt and quench of 2 cells with the learned potential PET-MAD, 64 runs (163 atoms): 2,783 to 5,676 s each on 4 vCPUs (AMD EPYC, Intel Xeon).", "r²SCAN relaxation in our DFT code, 128 runs (163 atoms): 131 to 1,271 s each on 16 vCPUs (AMD EPYC, Intel Xeon).", "HSE06 single point in our DFT code, 4 runs (163 atoms): 660 to 1,453 s each on 16 vCPUs (Intel Xeon)."]}